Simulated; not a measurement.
{"formula": "BaMgSn", "space_group": "P6_3/mmc", "property": "refractive index and optical absorption", "method": {"name": "r²SCAN by independent particles, moved to HSE06's gap, without excitons, local fields, phonons or spin–orbit coupling", "program": "dft", "known_error": "In our test on PbTe, whose gap spin–orbit coupling nearly closes, this method falsely made it a solar cell of 28% efficiency."}, "caution": "Some of these results are doubtful; see the notes after them.", "values": {"refractive_index_at_long_wavelengths": 4.29, "electronic_permittivity": 18.4, "refractive_index_at_589_nm": 2.74, "refractive_index_at_589_nm_by_polarisation": {"across c": 2.54, "along c": 3.49}, "birefringence_at_long_wavelengths": 0.184, "birefringence_at_589_nm": 0.948, "abbe_number": null, "onset_of_direct_absorption_at_1_per_μm_eV": 0.57, "onset_above_band_gap_eV": 0.42, "onset_of_direct_absorption_at_10_per_μm_eV": 0.99, "direct_absorption_at_589_nm_per_μm": 42, "efficiency_of_an_ideal_solar_cell_0.5_μm_thick_by_direct_absorption_percent": 0.5}, "structure": {"cell": {"a": 4.956, "c": 19.995}, "sites": [["Ba", "2a", 0, 0, 0], ["Ba", "2b", 0, 0, 0.25], ["Mg", "4f", "1/3", "2/3", 0.1222], ["Sn", "4f", "1/3", "2/3", 0.623]], "relaxed_in": "r²SCAN", "starting_structure": "a calculated one from the Alexandria database"}, "ground_state": {"method": "r²SCAN", "program": "dft", "energy_above_hull_meV_per_atom": 91, "magnetic_order": "none"}, "notes_on_the_results": {"notes": ["Spin–orbit coupling takes much of HSE06's gap, so this spectrum, which lacks it, may be far from the real one.", "Every transition is moved up by 0.02 eV, which makes the least direct gap 0.35 eV, as in HSE06. The band gap in HSE06 is 0.15 eV, and without phonons nothing is absorbed between the two.", "The transition across r²SCAN's least direct gap, at Γ, is forbidden or nearly so: its Kane energy 2|p|²/m is under 0.01 eV. The first transition at that point whose mean Kane energy is 1 eV or more lies 0.18 eV higher.", "Some polarisation reaches 1 per μm at 0.53 eV, and at 0.80 eV all of them do, a spread of 0.27 eV. By axis, it is first reached at 0.80 eV across c and 0.53 eV along c.", "Up to 7 eV, the mean ε₂, smoothed by 0.1 eV, has peaks of 20 at 1.4 eV and 14 at 2.9 eV.", "Light of 589 nm lies above the direct gap, so the index there is the real part of a complex one, which we haven't tested and which can change fast with the wavelength. The mean index rises by 0.2496 from 656 to 486 nm, for an Abbe number of 6.9, which doesn't count, since the crystal absorbs at or near those wavelengths.", "Sunlight (AM1.5G) offers 69.0 mA/cm² above the band gap of 0.15 eV, of which a film 500 nm thick on a mirror, with no reflection at its front, absorbs 63.9 by direct transitions. With only the radiative loss of a perfect absorber with that gap, a film's efficiency would be 0.5%.", "Spin–orbit coupling, which is left out, leaves little or no band gap, and may move the onsets too. A solar cell's efficiency could be far from this one.", "The onsets share the error of HSE06's gap. In our tests on 27 semiconductors to which it gave under 1 eV, HSE06 missed the measured gap by 0.2 eV on average.", "The remaining notes are on the crystal's structure and ground state.", "The crystal lies 91 meV per atom above another structure of this formula, in space group P4/nmm.", "In r²SCAN, a gap as narrow as this crystal's is often half the real one, or less.", "Spin–orbit coupling takes the ground state's density of states at the Fermi level from 0.00 to 0.08 per eV per atom."]}, "run_times": {"this_property": ["HSE06 single point (12 atoms, 72 k-points): 24 s on 32 vCPUs (Intel Xeon).", "HSE06 single point with band energies, 2 runs (12 atoms, 72 k-points, bands at 3 k-points): 42 to 44 s each on 32 vCPUs (Intel Xeon).", "r²SCAN single point with independent-particle optics (12 atoms, 243 k-points, 161 bands, k·p interpolation between the k-points): 2.5 min on 4 vCPUs (Intel Xeon).", "r²SCAN single point with independent-particle optics (12 atoms, 243 k-points, 1 k-point for the optics, 37 empty bands): 41 s on 4 vCPUs (Intel Xeon).", "Together these used 72 vCPU-minutes."]}}